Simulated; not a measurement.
{"formula": "CsHBrCl", "space_group": "Ima2", "property": "effective masses", "method": {"name": "r²SCAN+rVV10 without spin–orbit coupling or phonons, as the bare bands' conductivity masses, averaged over each edge's carriers at 300 K", "program": "The DFT code and BoltzTraP2 26.3.1", "known_error": "In our tests against HSE06 with spin–orbit coupling, r²SCAN's mean masses were 8% off for the electrons of 12 semiconductors and 13% off for the holes of nine, which were mostly too light."}, "notes": ["A carrier's mass is the harmonic mean over directions.", "The distance to the next band is the least at one k-point, among the states within 0.1 eV of the edge.", "The remaining notes are on the crystal's structure and ground state.", "The gap of a halide in r²SCAN+rVV10 is typically 25 to 35% too narrow, by our tests."], "structure": {"cell": {"a": 8.937, "b": 7.47, "c": 7.516}, "sites": [["Cs", "4a", 0, 0, 0], ["H", "4b", 0.25, 0.0257, 0.4707], ["Br", "4b", 0.25, 0.646, 0.1475], ["Cl", "4b", 0.25, 0.1638, 0.3364]], "relaxed_in": "r²SCAN+rVV10", "starting_structure": "a calculated one, made by putting other elements into a structure from the Materials Project or the Crystallography Open Database and relaxing it with the learned potential PET-OMat"}, "values": {"electron_mass_mₑ": 0.43, "electron_masses_by_direction_mₑ": {"along a": 0.4, "along c": 0.45, "along b": 0.46}, "electron_density_of_states_mass_mₑ": 0.43, "effective_density_of_conduction_states_at_300_K_per_cm3": 7e+18, "conduction_bottom_at": "Γ", "distance_to_the_next_conduction_band_eV": 0.63, "hole_mass_mₑ": 2.3, "hole_masses_by_direction_mₑ": {"along c": 1.4, "along b": 1.9, "along a": 18}, "hole_density_of_states_mass_mₑ": 3.3, "effective_density_of_valence_states_at_300_K_per_cm3": 1.5e+20, "valence_top_at": "Γ", "distance_to_the_next_valence_band_eV": 0.09}, "ground_state": {"method": "r²SCAN+rVV10", "program": "dft", "energy_above_hull_meV_per_atom": 3, "magnetic_order": "none"}, "run_times": {"this_property": ["r²SCAN+rVV10 single point with band energies, 2 runs (8 atoms, 45 k-points): 17 s (bands at 38 k-points) and 17 s (bands at 35 k-points) on 4 vCPUs (AMD EPYC).", "r²SCAN+rVV10 single point with band energies, 4 runs (8 atoms, 45 k-points): from 12 s to 15 s (both of those: bands at 320 k-points) on 16 vCPUs (AMD EPYC), summing to 54 s.", "BoltzTraP2, band interpolation and Boltzmann transport (8 atoms, 5 bands, 531 irreducible k-points): 14 s on 4 vCPUs (Intel Xeon).", "Together these used 18 vCPU-minutes."]}}